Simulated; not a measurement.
{"formula": "CdAl2S4", "space_group": "Fd-3m", "property": "band gap", "method": {"name": "HSE06, without phonons or spin–orbit coupling, but for the values that name the coupling", "program": "dft", "known_error": "In our tests on 150 semiconductors to which it gave 1 to 4 eV, HSE06 missed the measured gap by 0.3 eV on average, and was up to about 1 eV too narrow in ionic ones."}, "notes": ["Coordinates of k are in the reciprocal axes of the conventional cell.", "The remaining notes are on the crystal's structure and ground state.", "A real form can lie above another if it is made at high pressure or temperature. DFT can also misrank two forms, as r²SCAN puts rutile above anatase, and hcp Co above bcc."], "caution": "The crystal's structure or ground state is in some doubt; see the notes after the results.", "structure": {"origin_choice": 2, "cell": {"a": 10.3}, "sites": [["Cd", "8a", 0.125, 0.125, 0.125], ["Al", "16d", 0.5, 0.5, 0.5], ["S", "32e", 0.2643, 0.2643, 0.2643]], "relaxed_in": "r²SCAN", "starting_structure": "a calculated one from the Materials Project"}, "values": {"band_gap_eV": 3.54, "gap_type": "direct", "valence_top_at": "Γ", "conduction_bottom_at": "Γ", "least_direct_gap_eV": 3.54, "band_gap_with_spin_orbit_eV": 3.49}, "measured": ["Measured on Al2CdS4 (I-4): band gap 3.94 eV (single crystal, 85 K, transmittance and reflectance).", "Measured on CdAl2S4 (tetragonal, I-4): band gap 4.2 eV (approximate).", "Measured on CdAl2S4 (I-4): optical gap 3.94 eV (assuming a direct transition, at 85 K, from optical transmittance and reflectance, on a single crystal)."], "ground_state": {"method": "r²SCAN", "program": "dft", "energy_above_hull_meV_per_atom": 23, "band_gap_eV": 3.02, "magnetic_order": "none"}, "notes_on_the_results": {"notes": ["The valence bands are as high at a point near k = (0.33, 0.33, 0), to within 0.01 eV.", "The gap with spin–orbit coupling is HSE06's, less the 0.05 eV that the coupling takes from the gap in r²SCAN on this structure.", "The remaining notes are on the crystal's structure and ground state.", "The crystal lies 23 meV per atom above another structure of this formula, a measured one (COD 1537364) in space group I-4."]}, "run_times": {"this_property": ["HSE06 single point with band energies (14 atoms, 3×3×3 k-mesh, bands at 3 k-points): 16 s on 16 vCPUs (Intel Xeon).", "r²SCAN+SOC single point with band energies (14 atoms, 4×4×4 k-mesh, with a search for the band edges over many further k-points): 7 s on 16 vCPUs (AMD EPYC).", "Together these used 6.1 vCPU-minutes.", "Of these, the runs added for a study of the band edges with spin–orbit coupling (methods run: r²SCAN+SOC) used 1.9 vCPU-minutes.", "A calculation may also rest on runs that weren't added for it."]}}